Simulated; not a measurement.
{"formula": "Ba2HfO4", "space_group": "I4/mmm", "property": "effective masses", "method": {"name": "r²SCAN without spin–orbit coupling or phonons, as the bare bands' conductivity masses, averaged over each edge's carriers at 300 K", "program": "The DFT code and BoltzTraP2 26.3.1", "known_error": "In our tests against HSE06 with spin–orbit coupling, r²SCAN's mean masses were 8% off for the electrons of 12 semiconductors and 13% off for the holes of nine, which were mostly too light."}, "notes": ["A carrier's mass is the harmonic mean over directions.", "The distance to the next band is the least at one k-point, among the states within 0.1 eV of the edge.", "Coordinates of k are in the reciprocal axes of the conventional cell.", "The remaining notes are on the crystal's structure and ground state.", "The gap in r²SCAN is typically 20 to 30% too narrow, by our tests."], "structure": {"cell": {"a": 4.167, "c": 13.482}, "sites": [["Ba", "4e", 0, 0, 0.3523], ["Hf", "2a", 0, 0, 0], ["O", "4c", 0, 0.5, 0], ["O", "4e", 0, 0, 0.1561]], "relaxed_in": "r²SCAN", "starting_structure": "a calculated one from the Materials Project"}, "values": {"electron_mass_mₑ": 0.56, "electron_masses_by_direction_mₑ": {"in the ab plane": 0.49, "along c": 0.78}, "electron_density_of_states_mass_mₑ": 0.56, "effective_density_of_conduction_states_at_300_K_per_cm3": 1.1e+19, "conduction_bottom_at": "zone-boundary point k = (0, 0, 1)", "distance_to_the_next_conduction_band_eV": 0.16, "hole_mass_mₑ": 1.8, "hole_masses_by_direction_mₑ": {"in the ab plane": 3.4, "along c": 0.94}, "hole_density_of_states_mass_mₑ": 5.0, "effective_density_of_valence_states_at_300_K_per_cm3": 2.8e+20, "valence_top_at": "near k = (0.27, 0, 0)", "distance_to_the_next_valence_band_eV": 0.23}, "ground_state": {"method": "r²SCAN", "program": "dft", "energy_above_hull_meV_per_atom": 0, "magnetic_order": "none"}, "run_times": {"this_property": ["r²SCAN single point with band energies, 4 runs (7 atoms, 72 k-points): from 2 s (bands at 1 k-point) to 26 s (bands at 286 k-points) on 4 vCPUs, summing to 43 s.", "r²SCAN single point with band energies, 2 runs (7 atoms, 72 k-points, bands at 320 k-points): 7 to 10 s each on 16 vCPUs.", "BoltzTraP2, band interpolation and Boltzmann transport (7 atoms, 7 bands, 558 irreducible k-points): 8 s on 4 vCPUs (AMD EPYC).", "Together these used 7.9 vCPU-minutes."]}}